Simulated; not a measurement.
{"formula": "Bi5CuS8", "space_group": "C2", "property": "piezoelectric response", "method": {"name": "r²SCAN, from the Berry phases and stresses of strained cells, the Born charges and the vibrations at Γ, at 0 K", "program": "dft", "known_error": "In our tests of r²SCAN on three crystals like wurtzite, d₃₃ was 2 to 20% from the measured one, and a soft crystal's coefficients, or those whose electrons' and atoms' parts largely cancel, can be much further off."}, "notes": ["The coefficients are the independent ones of one domain, in Voigt's notation, with x along a and y in the plane of a and b. e is for a held strain, and d for a free crystal. Both change sign in the inverted crystal.", "The remaining notes are on the crystal's structure and ground state.", "r²SCAN puts Cu's and Ag's filled d levels too high, so such a compound's gap is typically 0.6 to 1.1 eV too narrow, and can close.", "With spin–orbit coupling a gap in r²SCAN is usually too narrow, so it needn't be nearer the real one than the gap without."], "caution": "Some of these results are doubtful; see the notes after them.", "values": {"largest_longitudinal_e_C_per_m2": 3.69, "largest_longitudinal_d_pC_per_N": 47.6, "largest_shear_d_pC_per_N": 54.2, "size_of_hydrostatic_d_pC_per_N": 43.3, "largest_longitudinal_g_mV_m_per_N": 24.6, "largest_thickness_coupling_k2_percent": 8.2, "largest_shear_thickness_coupling_k2_percent": 4.0, "largest_clamped_film_e31f_C_per_m2": 1.12, "largest_harvesting_figure_GPa": 1.6, "e_C_per_m2": {"e14": -0.03, "e16": 0.34, "e21": 0.58, "e22": 3.69, "e23": 1.54, "e25": -0.03, "e34": 0.08, "e36": -0.26}, "d_pC_per_N": {"d14": 1.3, "d16": 9.6, "d21": -24.9, "d22": 47.6, "d23": 20.6, "d25": 2.0, "d34": 3.7, "d36": -6.7}, "elastic_constants_GPa": {"C11": 73.4, "C12": 36.4, "C13": 33.6, "C22": 87.3, "C23": 21.9, "C33": 65.2, "C44": 14.0, "C55": 25.1, "C66": 36.4, "C15": -7.5, "C25": -3.6, "C35": -4.5, "C46": -4.7}}, "structure": {"cell": {"a": 13.155, "b": 4.054, "c": 14.283, "beta": 114.47}, "sites": [["Bi", "2a", 0, 0, 0], ["Bi", "4c", 0.1561, 0.5033, 0.8447], ["Bi", "4c", 0.2154, 0.5461, 0.3655], ["Cu", "2b", 0, 0.7221, 0.5], ["S", "4c", 0.0061, 0.9959, 0.8052], ["S", "4c", 0.1259, 1.0018, 0.4523], ["S", "4c", 0.1424, 0.5185, 0.6531], ["S", "4c", 0.1631, 0.4933, 0.0681]], "relaxed_in": "r²SCAN", "starting_structure": "a calculated one from the Materials Project"}, "ground_state": {"method": "r²SCAN", "program": "dft", "energy_above_hull_meV_per_atom": 11, "magnetic_order": "none"}, "notes_on_the_results": {"notes": ["The longitudinal e is largest in size along b, at +3.69 C/m². Of that, +0.10 comes from the electrons with the atoms held, and +3.59 from the atoms' shifts.", "A plate's most nearly longitudinal thickness vibration has a coupling k² of up to 8.2%, with the plate's normal along b. Along it, the static permittivity with the cell held is 197, and the stiffness against stretching is 87 GPa. A shear thickness vibration's k² is up to 4.0%, with the normal along (x, y, z) = (0.65, 0.75, 0.13). Its motion is along (x, y, z) = (0.78, −0.61, −0.14), with an e of 1.04 C/m² in size and a stiffness at zero field of 22.1 GPa. The static permittivity along that normal is 133.", "In a film that its substrate holds in the plane, the transverse coefficient e₃₁,f, which is the charge on its faces for a stretch in the plane, is up to 1.12 C/m² in size, with the film's normal along (x, y, z) = (0.85, 0.53, 0.00). With that normal, e₃₁,f is +1.12 C/m² for a stretch along (x, y, z) = (−0.52, 0.83, 0.21), against +0.71 for one across that. Of the +1.12, +0.11 comes from the electrons with the atoms held, and +1.01 from the atoms' shifts. The harvesting figure e₃₁,f²/ε is up to 1.6 GPa, with the normal along (x, y, z) = (0.87, 0.44, 0.23), where e₃₁,f is 1.05 C/m² in size and the film's relative permittivity is 79.0.", "In size, the largest longitudinal d is 47.6 pC/N, along b. The largest voltage coefficient g of a plate with electrodes on its faces, which is d over the free crystal's permittivity, both along its normal, is 24.6 mV m/N, along b. The largest shear coefficient of any cut is 54.2 pC/N in size, with the field along (x, y, z) = (0.60, 0.80, 0.00), and the shear in a plane that contains the field. The hydrostatic coefficient, which is the polarisation that an equal pressure on all sides gives, is 43.3 pC/N in size. For a field along the polar axis, in whichever sense gives the larger result, the least of the three principal strain coefficients is −25.0 pC/N.", "Spin–orbit coupling closes the gap in r²SCAN, so these values, which leave it out, may be far off.", "The remaining notes are on the crystal's structure and ground state.", "Spin–orbit coupling takes the ground state's density of states at the Fermi level from 0.00 to 0.02 per eV per atom."]}, "run_times": {"this_property": ["r²SCAN DFPT Γ-point phonons, permittivity and Born charges with their ground state (14 atoms, 135 k-points, 270-point k-mesh for the density and further k-points of its own for the field's response): 5.9 min on 16 vCPUs (Intel Xeon).", "r²SCAN DFPT Γ-point phonons with their ground state (14 atoms, 480 k-points): 13 min on 16 vCPUs (Intel Xeon).", "r²SCAN single point with Berry-phase polarisation, 9 runs (14 atoms, 11×11×11 k-mesh): 2.4 to 7.3 min each on 16 vCPUs, summing to 39 min.", "Together these used 15 vCPU-hours."]}}